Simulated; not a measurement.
{"formula": "Sc2MgRh3", "space_group": "P4/mmm", "property": "orbital make-up of the electronic states", "method": {"name": "r²SCAN, with Löwdin's projections of the states", "program": "our DFT code", "known_error": "In our tests on 61 crystals, our DFT code and VASP agreed within 0.05 eV on a centre and 1 point on a share nine times in ten, but another choice of orbitals often changes a share by 10 to 60% of itself, and typically moves a centre by 0.1 eV, or by 0.3 for an early metal's d and 0.7 for a metal's p."}, "notes": ["Our DFT code projects the states on free atoms' orbitals, made orthogonal by Löwdin's method, and our own script averages over energy, so counts and shares are approximate.", "A shell's centre is the mean energy of the middle 80% of its filled states, over all its element's atoms, and its marks are the means around their 10% and 90% points. Its count includes its share of the bonds, so a formally empty shell has one too.", "Energies are from the Fermi level, and states are counted down to −12 eV, or −17 for Sc 3d. A shell may have gaps between its marks, so its centre is a mean and needn't be a level. Weight in a distant band can pull a mark far out, and the centre too.", "Densities of states are of both spins, and are converged to about 5%, except beside narrow peaks and in dips. Those at the Fermi level are averaged over about 0.1 eV, so beside a steep edge they take in its tail.", "The rest of the states lies in shells that aren't named, such as most elements' outer s, or in no orbital, as between the atoms. Most metals' empty p shells aren't projected on, so their neighbours' counts and shares take in part of that weight.", "The d shell of Sc is wide enough to take in part of the neighbours' states, so its weight in the filled states and at the Fermi level can be too high."], "values": {"filled_shells": {"Sc 3d": {"electrons_per_atom": 1.8, "centre_eV": -2.42, "lower_mark_eV": -3.9, "upper_mark_eV": -0.6}, "Rh 4d": {"electrons_per_atom": 8.6, "centre_eV": -2.4, "lower_mark_eV": -3.7, "upper_mark_eV": -1.2}}, "states_at_the_fermi_level_per_eV_per_atom": 0.31, "mean_states_per_eV_per_atom_in_ranges_from_the_fermi_level": {"−1.5 to 0 eV": 0.77, "−0.3 to 0 eV": 0.37, "0 to 0.3 eV": 0.26, "0 to 1.5 eV": 0.39}, "shares_at_the_fermi_level_percent": {"Rh 4d": 33, "Sc 3d": 30, "the rest": 37}, "states_at_the_fermi_level_per_eV_per_atom_of_its_element": {"Sc 3d": 0.28, "Rh 4d": 0.2}}, "structure": {"cell": {"a": 3.182, "c": 9.436}, "sites": [["Sc", "2g", 0, 0, 0.3268], ["Mg", "1a", 0, 0, 0], ["Rh", "1d", 0.5, 0.5, 0.5], ["Rh", "2h", 0.5, 0.5, 0.165]], "relaxed_in": "r²SCAN", "starting_structure": "a calculated one from the Open Quantum Materials Database"}, "ground_state": {"method": "r²SCAN", "program": "our DFT code", "energy_above_hull_meV_per_atom": 13, "magnetic_order": "none"}, "notes_on_the_results": {"notes": ["Within 1.5 eV of the Fermi level the density of states, per eV and atom and averaged over about 0.1 eV, is highest (1.79) at the lower end of that range. Within 1.5 eV of the Fermi level it is lowest (0.23) at +0.60 eV.", "The remaining notes are on the crystal's structure and ground state.", "The crystal lies 13 meV per atom above another structure of this formula, one built by analogy with a form of Sc₂Rh₃Cd, in space group P-3m1."]}, "run_times": {"this_property": ["Our DFT code, r²SCAN single point with density of states (6 atoms, 484 k-points, 3,087-point k-mesh for the density of states): 27 s on 4 vCPUs (AMD EPYC)."]}}